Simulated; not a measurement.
{"formula": "Sr2TlN", "space_group": "Cmcm", "property": "optical response and colour of a metal", "method": {"name": "r²SCAN+rVV10", "program": "dft", "known_error": "In our tests on 21 metals, its reflectance near 633 nm missed the measured one by 4 percentage points in the median, but by 19 to 28 in copper, TiN and AuAl₂, and in an earlier test by 38 in VN."}, "notes": ["The spectrum is that of independent particles, without local fields or spin–orbit coupling. The free electrons' damping isn't calculated, but taken as 0.1 eV. The transitions between bands are smeared by 0.1 eV, and their lifetimes, which would smooth peaks and dips, are left out.", "A reflectance is a flat surface's at normal incidence, and the colour is that of its mirror reflection in daylight. They and ε are means over polarisations. The film is free-standing and has that mean ε, and the sunlight is AM1.5G. The sphere is far smaller than the wavelength, and a value for a range is a mean over photon energy. The dip is the lowest clear local minimum from 390 to 750 nm, and its place is only rough.", "The lowest plasmon is taken as the first energy at which ε₁ rises through zero with an ε₂ under 2, or under 5 if that zero is sharp. The strongest peak of energy loss can lie far higher. Over 8 eV ε₁ often grazes zero, so the plasmon can be many eV wide, and another zero could have counted. Its energy hasn't been tested against measurement."], "values": {"unscreened_plasma_energy_of_free_electrons_eV": 2.75, "least_unscreened_plasma_energy_over_polarisations_eV": 0.82, "polarisation_of_plasmon_and_onset": "along a", "lowest_plasmon_eV": 9.42, "interband_onset_eV": null, "reflectance_percent": {"450 nm": 40, "550 nm": 34, "633 nm": 44, "650 nm": 46}, "permittivity_at_633_nm": {"ε1": 1.6, "ε2": 6.9}, "dip_in_reflectance": {"wavelength_nm": 550, "reflectance_percent": 34}, "interband_ε2": {"0.5 eV": 21, "0.75 eV": 13, "1 eV": 7.3, "1.25 eV": 8.1, "1.5 eV": 12, "2 eV": 6.4, "3 eV": 8.0, "5 eV": 3.2}, "colour_CIELAB": {"L*": 66, "a*": 8, "b*": -4, "C*": 8}, "sunlight_absorbed_by_an_opaque_piece_percent": 53, "daylight_through_a_10_nm_film_percent": 48, "width_of_hyperbolic_range_eV": 1.56, "absorption_of_a_small_sphere_in_water_um2_per_um3": {"400 to 700 nm": 24, "700 to 1350 nm": 7.7}, "mean_interband_ε2_from_800_to_2500_nm": 11}, "structure": {"cell": {"a": 3.689, "b": 20.952, "c": 5.314}, "sites": [["Sr", "4c", 0, 0.1155, 0.25], ["Sr", "4c", 0, 0.283, 0.25], ["Tl", "4c", 0, 0.4604, 0.25], ["N", "4c", 0, 0.6977, 0.25]], "relaxed_in": "r²SCAN+rVV10", "starting_structure": "a calculated one from the Alexandria database"}, "ground_state": {"method": "r²SCAN+rVV10", "program": "dft", "energy_above_hull_meV_per_atom": 0, "magnetic_order": "none"}, "notes_on_the_results": {"notes": ["The free electrons' plasma energy is 2.75 eV (4.0 along a, 0.8 along b and 2.5 along c). The plasmon is given for light polarised along a, where the crystal conducts best. That polarisation's ε₁ first rises through zero at 2.26 eV, but with an ε₂ of 2.6 that is too damped to count as a plasmon. With such a loss a zero counts only if its width is under a fifth of its energy, and this one's width is 0.60 eV. The lowest zero that is sharp, or has little loss, is the plasmon at 9.42 eV. By axis, the lowest plasmons are: none under 8 eV (a zero at 2.26 eV is too damped) along a, 4.92 eV (a zero at 0.17 eV is too damped) along b and 5.64 eV (a zero at 0.76 eV is too damped) along c.", "Up to 8 eV, the mean ε₂ of the transitions between bands has local peaks of 13 at 1.6 eV, 11 at 2.7 eV and 5.1 at 5.4 eV. For light polarised along a, the ε₂ of the transitions between bands is already over 1 at 0.3 eV, the lowest energy that is looked at, so no onset is given. A clear window, in which it stays under 1 just above the plasmon, is looked for only where the plasmon lies under 5 eV.", "At 633 nm, by axis, ε is −3.0 + 3.0i along a, 8.7 + 6.9i along b and −0.92 + 11i along c. Depending on the polarisation, it reflects 54% along a, 32% along b and 45% along c, a contrast of 22 points.", "Between 0.5 and 5 eV, a small sphere of it in water absorbs with its most prominent peak at 4.76 eV, where its cross-section for each volume is 93 μm² per μm³ and ε is −1.8 + 3.1i for the polarisation that absorbs most. The sphere's plasmon needs ε₁ near −3.5 and a small ε₂.", "From 0.39 eV to 1.95 eV the crystal is hyperbolic: ε₁ is negative for one polarisation and positive for another, and in both larger in size than ε₂. The loss matters least at 1.08 eV, where ε is −21 + 9.3i along a, 11 + 8.1i along b and 14 + 5.8i along c. Its lower end is set by the negative ε₁, and just beyond it ε is −42 + 42i along c. Its upper end is set by the negative ε₁, and just beyond it ε is −3.0 + 3.0i along a.", "The remaining notes are on the crystal's structure and ground state.", "Spin–orbit coupling takes the ground state's density of states at the Fermi level from 0.40 to 0.29 per eV per atom."]}, "run_times": {"this_property": ["r²SCAN+rVV10 single point with independent-particle optics (8 atoms, 336 k-points, 168-point k-mesh for the optics, 117 bands, k·p interpolation between the k-points): 2.6 min on 4 vCPUs (Intel Xeon)."]}}